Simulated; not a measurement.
{"formula": "BaPtTeO6", "space_group": "P312", "property": "electronic permittivity and Born charges", "method": {"name": "HSE06 perturbation theory, with the ions held, on the structure from r²SCAN", "program": "dft", "known_error": "In our tests of HSE06 on 19 crystals without moments, the electronic permittivity was typically 2% from the measured one, and at worst 35% too low."}, "notes": ["The indices and the reflectance, at normal incidence, hold well below the gap and above the vibrations, and the polarisability is by Clausius and Mossotti's relation. A single permittivity is a mean over directions, and the single index and the reflectance follow from the mean electronic permittivity. The principal indices are listed lowest first, and the birefringence is their spread.", "Tensors have x along a and y in the plane of a and b, and a Born tensor is that of the atom at its site's listed position, with a row for each direction of the field.", "The structure's stability wasn't tested in HSE06.", "The values leave out spin–orbit coupling.", "The remaining notes are on the crystal's structure and ground state.", "In our tests on compounds of Rh, Ir, Pd, Pt or Au with oxygen or a halogen, the gap in r²SCAN was typically 30 to 50% narrower than HSE06's, which may itself be too wide.", "With spin–orbit coupling a gap in r²SCAN is usually too narrow, so it needn't be nearer the real one than the gap without."], "structure": {"cell": {"a": 5.255, "c": 5.831}, "sites": [["Ba", "1a", 0, 0, 0], ["Pt", "1d", "1/3", "2/3", 0.5], ["Te", "1f", "2/3", "1/3", 0.5], ["O", "6l", 0.3773, 0.01, 0.6865]], "relaxed_in": "r²SCAN", "starting_structure": "a calculated one, made by putting other elements into a structure from the Materials Project or the Crystallography Open Database and relaxing it with the learned potential PET-OMat"}, "values": {"electronic_permittivity": 3.77, "refractive_index": 1.94, "principal_refractive_indices": [1.737, 2.038, 2.038], "birefringence": 0.301, "reflectance_below_the_gap": 0.103, "electronic_polarisability_Å3_per_formula_unit": 16.0, "electronic_permittivity_tensor": [[4.15, 0, 0], [0, 4.15, 0], [0, 0, 3.02]], "born_charges_e": [{"site": "Ba", "mean": 2.96, "tensor": [[2.51, 0, 0], [0, 2.51, 0], [0, 0, 3.86]]}, {"site": "Pt", "mean": 2.65, "tensor": [[3.26, 0, 0], [0, 3.26, 0], [0, 0, 1.42]]}, {"site": "Te", "mean": 4.76, "tensor": [[5.89, 0, 0], [0, 5.89, 0], [0, 0, 2.52]]}, {"site": "O", "mean": -1.73, "tensor": [[-1.38, 0.52, 0.54], [0.08, -2.5, -0.24], [0.51, -0.12, -1.3]]}]}, "ground_state": {"method": "r²SCAN", "program": "dft", "energy_above_hull_meV_per_atom": 0, "magnetic_order": "none"}, "run_times": {"this_property": ["HSE06 single point (9 atoms, 48 k-points): 12 s on 16 vCPUs (AMD EPYC).", "HSE06 DFPT permittivity and Born charges with their ground state (9 atoms, 48 k-points, further k-points of its own for the field's response): 22 s on 16 vCPUs (AMD EPYC).", "Together these used 9.1 vCPU-minutes."]}}